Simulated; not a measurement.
{"formula": "MgTiSiO5", "space_group": "P1", "property": "refractive index and optical absorption", "method": {"name": "r²SCAN by independent particles, moved to HSE06's gap, without excitons, local fields, phonons or spin–orbit coupling", "program": "dft", "known_error": "In our tests on 54 crystals with direct gaps over 1.2 eV, it missed the refractive index measured below the gap by 3% on average, while Abbe numbers were about a quarter too high, and absorption near the edge was often only half the measured."}, "notes": ["The onsets share the error of HSE06's gap. In our tests on 35 oxides of early transition metals to which it gave over 4 eV, HSE06's gap was always wider than the measured one, mostly an edge of absorption, by 1.0 eV on average.", "The remaining notes are on the crystal's structure and ground state.", "In a wide-gap oxide of Ti, V, Nb, Ta, Mo or W, the gap in r²SCAN is typically 0 to 15% below the measured edge of absorption, by our tests."], "structure": {"cell": {"a": 5.16, "b": 5.388, "c": 6.988, "alpha": 105.23, "beta": 101.95, "gamma": 107.97}, "sites": [["Mg", "1a", 0, 0, 0], ["Mg", "1a", 0.3182, 0.5841, 0.4117], ["Ti", "1a", 0.6572, 0.2934, 0.2123], ["Ti", "1a", 0.6632, 0.2889, 0.7128], ["Si", "1a", 0.3476, 0.615, 0.9472], ["Si", "1a", 0.972, 0.9682, 0.4614], ["O", "1a", 0.0605, 0.4969, 0.7493], ["O", "1a", 0.2602, 0.0851, 0.6576], ["O", "1a", 0.3502, 0.4279, 0.102], ["O", "1a", 0.3545, 0.9152, 0.0861], ["O", "1a", 0.5616, 0.3636, 0.4515], ["O", "1a", 0.6319, 0.6474, 0.8722], ["O", "1a", 0.6882, 0.9348, 0.5368], ["O", "1a", 0.7587, 0.219, 0.9557], ["O", "1a", 0.9648, 0.6685, 0.3206], ["O", "1a", 0.9688, 0.1569, 0.3077]], "relaxed_in": "r²SCAN", "starting_structure": "a calculated one from the Alexandria database"}, "values": {"refractive_index_at_long_wavelengths": 1.93, "electronic_permittivity": 3.73, "refractive_index_at_589_nm": 1.98, "refractive_index_at_589_nm_by_polarisation": {"at 8° from b": 1.9, "nearly perpendicular to the bc plane": 1.96, "at 8° from c": 2.07}, "birefringence_at_long_wavelengths": 0.154, "birefringence_at_589_nm": 0.177, "abbe_number": 27, "onset_of_direct_absorption_at_1_per_μm_eV": 4.71, "onset_above_band_gap_eV": 0.11, "onset_of_direct_absorption_at_10_per_μm_eV": 4.99, "direct_absorption_at_589_nm_per_μm": 0, "efficiency_of_an_ideal_solar_cell_0.5_μm_thick_by_direct_absorption_percent": 0.0}, "ground_state": {"method": "r²SCAN", "program": "dft", "energy_above_hull_meV_per_atom": 57, "magnetic_order": "none"}, "notes_on_the_results": {"notes": ["Every transition is moved up by 1.29 eV, which makes the least direct gap 4.64 eV, as in HSE06. The band gap in HSE06 is 4.59 eV, and without phonons nothing is absorbed between the two.", "The transition across r²SCAN's least direct gap, at Γ, is weak: its Kane energy 2|p|²/m is 0.13 eV, as a mean over polarisations. The first transition at that point whose mean Kane energy is 1 eV or more lies 0.75 eV higher.", "Some polarisation reaches 1 per μm at 4.66 eV, and at 4.83 eV all of them do, a spread of 0.17 eV. The first polarisation lies at 54° from a and the last at 29° from b, 80° apart.", "Up to 12 eV, the mean ε₂, smoothed by 0.1 eV, has peaks of 5.3 at 5.7 eV and 3.8 at 8.6 eV."]}, "run_times": {"this_property": ["HSE06 single point with band energies (16 atoms, 36 k-points, bands at 9 k-points): 15 s on 16 vCPUs (AMD EPYC).", "r²SCAN single point with independent-particle optics (16 atoms, 120 k-points, 107 bands, k·p interpolation between the k-points): 29 s on 16 vCPUs (AMD EPYC).", "r²SCAN single point with independent-particle optics (16 atoms, 120 k-points, 1 k-point for the optics, 34 empty bands): 15 s on 16 vCPUs (AMD EPYC).", "Together these used 16 vCPU-minutes."]}}